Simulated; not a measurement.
{"formula": "C12H8Br2GeN2", "space_group": "C2/c", "property": "orbital make-up of the electronic states", "method": {"name": "r²SCAN+rVV10, with Löwdin's projections of the states", "program": "our DFT code", "known_error": "In our tests on 61 crystals, our DFT code and VASP agreed within 0.05 eV on a centre and 1 point on a share nine times in ten, but another choice of orbitals often changes a share by 10 to 60% of itself, and typically moves a centre by 0.1 eV, or by 0.3 for an early metal's d and 0.7 for a metal's p."}, "notes": ["Our DFT code projects the states on free atoms' orbitals, made orthogonal by Löwdin's method, and our own script averages over energy, so counts and shares are approximate.", "A shell's centre is the mean energy of the middle 80% of its filled states, over all its element's atoms, and its marks are the means around their 10% and 90% points. Its count includes its share of the bonds, so a formally empty shell has one too.", "What a shell has below the lowest energy that is counted, as in the 2s bands of N, O and F, is left out, so its count can be short.", "Energies are from the valence-band top, and states are counted down to −12 eV, or −17 for Ge 4s. A shell may have gaps between its marks, so its centre is a mean and needn't be a level. Weight in a distant band can pull a mark far out, and the centre too.", "The shares of the highest filled and the lowest empty state are means over any states that are degenerate with them. Those within 0.3 eV can differ, since a flatter band nearby can outweigh that state.", "The rest of the states lies in shells that aren't named, such as most elements' outer s, or in no orbital, as between the atoms.", "These states are calculated without spin–orbit coupling, which would split Br 4p."], "caution": "The crystal's structure or ground state is in some doubt; see the notes after the results.", "values": {"filled_shells": {"N 2p": {"electrons_per_atom": 3.2, "centre_eV": -5.73, "lower_mark_eV": -9.5, "upper_mark_eV": -2.6}, "H 1s": {"electrons_per_atom": 0.6, "centre_eV": -6.33, "lower_mark_eV": -9.4, "upper_mark_eV": -4.0}, "Ge 4s": {"electrons_per_atom": 1.8, "centre_eV": -5.57, "lower_mark_eV": -10.2, "upper_mark_eV": -0.2}, "Ge 4p": {"electrons_per_atom": 1.5, "centre_eV": -2.92, "lower_mark_eV": -6.1, "upper_mark_eV": -0.7}, "C 2p": {"electrons_per_atom": 2.6, "centre_eV": -5.52, "lower_mark_eV": -9.2, "upper_mark_eV": -2.0}, "Br 4p": {"electrons_per_atom": 5.5, "centre_eV": -1.26, "lower_mark_eV": -2.7, "upper_mark_eV": -0.5}}, "shares_within_0.3_eV_of_the_valence_band_top_percent": {"Br 4p": 67, "Ge 4s": 18, "Ge 4p": 8, "C 2p": 2, "N 2p": 2, "the rest": 2}, "shares_within_0.3_eV_of_the_conduction_band_bottom_percent": {"C 2p": 68, "N 2p": 24, "Br 4p": 3, "Ge 4p": 1, "the rest": 3}, "shares_of_the_highest_filled_state_percent": {"Br 4p": 69, "Ge 4s": 16, "Ge 4p": 7, "C 2p": 3, "N 2p": 2, "H 1s": 1, "the rest": 2}, "shares_of_the_lowest_empty_state_percent": {"C 2p": 61, "N 2p": 30, "Br 4p": 4, "Ge 4p": 1, "the rest": 3}}, "structure": {"cell": {"a": 11.124, "b": 14.456, "c": 7.247, "beta": 89.95}, "sites": [["N", "8f", 0.0597, 0.1735, 0.4082], ["H", "8f", 0.0632, 0.4893, 0.3907], ["H", "8f", 0.135, 0.1019, 0.6256], ["H", "8f", 0.1519, 0.3984, 0.6597], ["H", "8f", 0.1891, 0.2438, 0.8002], ["Ge", "4e", 0, 0.0606, 0.25], ["C", "8f", 0.032, 0.2567, 0.3345], ["C", "8f", 0.033, 0.4252, 0.3289], ["C", "8f", 0.0645, 0.3408, 0.4184], ["C", "8f", 0.1142, 0.1699, 0.5712], ["C", "8f", 0.1235, 0.3356, 0.5897], ["C", "8f", 0.1456, 0.2503, 0.6671], ["Br", "8f", 0.2, 0.0771, 0.0279]], "relaxed_in": "r²SCAN+rVV10", "starting_structure": "a measured one from the Crystallography Open Database"}, "ground_state": {"method": "r²SCAN+rVV10", "program": "our DFT code", "energy_above_hull_meV_per_atom": 217, "magnetic_order": "none"}, "notes_on_the_results": {"notes": ["The remaining notes are on the crystal's structure and ground state.", "In our tests on crystals of molecules, so narrow a gap in r²SCAN+rVV10 was typically 25 to 40% narrower than HSE06's, which may itself be too narrow."]}, "run_times": {"this_property": ["Our DFT code, r²SCAN+rVV10 single point with density of states (50 atoms, 36 k-points, 392-point k-mesh for the density of states): 1.8 min on 16 vCPUs (Intel Xeon)."]}}